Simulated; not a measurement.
{"formula": "Ba2Sr6Au", "space_group": "Fm-3m", "property": "plasma frequency and Fermi velocity", "method": {"name": "r²SCAN", "program": "The DFT code and BoltzTraP2 26.3.1", "known_error": "In our tests on 28 metals, its plasma frequencies missed the measured ones by 13% in the median and were mostly too high, most of all in the magnets Fe and FeSn, at 1.7 and 2.6 times the measured."}, "notes": ["BoltzTraP2 interpolated the bands from 120 irreducible k-points. The sums over the Fermi surface are at 300 K, without spin–orbit coupling. The plasma frequency is Drude's, unscreened. All electrons are taken to have one mean free path λ, which isn't calculated. Correlations that make electrons heavier are left out.", "These are the figures of the magnetic order that is given, and can change much with that order.", "The remaining notes are on the crystal's structure and ground state.", "r²SCAN can give a metal moments that are too large, or that the real one lacks, and can choose the wrong order."], "values": {"plasma_frequency_eV": 1.64, "rms_fermi_velocity_1e5_m_per_s": 2.11, "resistivity_times_mean_free_path_1e-16_ohm_m2": 43.4, "spin_polarisation_of_current_percent": 31}, "structure": {"cell": {"a": 12.507}, "sites": [["Ba", "8c", 0.25, 0.25, 0.25], ["Sr", "24e", 0.2488, 0, 0], ["Au", "4a", 0, 0, 0]], "relaxed_in": "r²SCAN", "starting_structure": "a calculated one from the Alexandria database"}, "ground_state": {"method": "r²SCAN", "program": "dft", "energy_above_hull_meV_per_atom": null, "magnetic_order": "ferromagnetic"}, "notes_on_the_results": {"notes": ["The mean plasma frequency is 1.33 eV for the majority spin and 0.96 eV for the minority spin, which add in squares. In these sums the two spins have 0.48 and 0.78 states per eV and atom, with root-mean-square velocities of 2.78 and 1.57 × 10⁵ m/s. With one relaxation time, the current's spin polarisation is 31%, in favour of the majority spin."]}, "run_times": {"this_property": ["r²SCAN single point with band energies, 7 runs (9 atoms, 6×6×6 k-mesh, spin-polarised): from 38 s (bands at 16 k-points) to 1.8 min (bands at 320 k-points) on 16 vCPUs (AMD EPYC), summing to 7.8 min.", "BoltzTraP2, band interpolation and Boltzmann transport, 4 runs (9 atoms, 14 bands): from 3 s (16 irreducible k-points) to 6 s (120 irreducible k-points) on 4 vCPUs (AMD EPYC), summing to 17 s.", "Together these used 2.1 vCPU-hours."]}}